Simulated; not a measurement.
{"formula": "MgGa2O4", "space_group": "Imma", "property": "point defect", "of": {"defect": "Cl on O's site", "site": ["O", "8i", 0.2359, 0.25, 0.0003]}, "method": {"name": "HSE06 supercell at one k-point, with the atoms held where r²SCAN left them after a search in PBEsol, and corrected for its size", "program": "VASP 6.6.1, with our DFT code for the band gap and the permittivities, and pydefect 0.10.1 for the correction"}, "notes": ["Charges from +1 to −1 were calculated, in a supercell of 84 atoms whose images lie 10.1 Å apart. There, at one mean-value k-point, away from Γ, VASP relaxed eleven defect structures with PBEsol, and then, with r²SCAN, the best at each charge that the defect held. A relaxation stops, often at its first step in the second functional, once it is predicted to gain under 4 meV more in the first or 8 meV in the second, and that gain is counted. One that runs out of steps may have up to 50 meV left. The size correction (after Kumagai and Oba) uses a static permittivity of 9.1 to 10.5 by axis. Of two sites it is on the one that is lowest at a charge of +1, by 0.15 eV in PBEsol. Its other charges were started only there, and on another site its levels may differ.", "Only the nearest neighbours are listed, so longer bonds may be left out.", "The remaining notes are on the crystal's structure and ground state.", "The gap in r²SCAN is typically 20 to 30% too narrow, by our tests."], "caution": "Some of these results are doubtful; see the notes after them.", "values": {"host_band_gap_eV": 4.55, "stable_charges": [1, 0], "transition_levels": [{"charges": "+1/0", "above_valence_band_eV": 4.51, "below_conduction_band_eV": 0.04, "kind": "shallow donor"}]}, "structure": {"cell": {"a": 5.814, "b": 5.898, "c": 8.241}, "sites": [["Mg", "4c", 0.25, 0.25, 0.25], ["Ga", "4a", 0, 0, 0], ["Ga", "4e", 0, 0.25, 0.6347], ["O", "8h", 0, 0.009, 0.2375], ["O", "8i", 0.2359, 0.25, 0.0003]], "relaxed_in": "r²SCAN", "starting_structure": "a calculated one from the Materials Project"}, "ground_state": {"method": "r²SCAN", "program": "our DFT code", "energy_above_hull_meV_per_atom": 6, "magnetic_order": "none"}, "notes_on_the_results": {"notes": ["VASP then ran HSE06 on two of the defect's structures and on the perfect cell, with the atoms held. Those are the states that were stable in r²SCAN or might become so, and the hybrid hasn't tested any other charge. The valence-band top is the perfect cell's highest level, moved by r²SCAN's step from its k-point to the true top, and the gap of 4.5 eV is HSE06's by our DFT code.", "As the Fermi level rises through the gap, the defect's charge goes from +1 to 0. (+1/0) is shallow: no deeper state of its electron was found, and a hydrogen-like model with a calculated band mass of 0.29 free-electron masses binds it by roughly 0.04 eV. No negative state was found to be stable in the gap.", "Counting from the valence-band top, the study from r²SCAN's energies, in the same gap, has (+1/0) shallow, about 0.04 eV from the conduction-band bottom by a hydrogen-like model.", "At a charge of +1, it has 3 Ga at 2.30 to 2.39 Å and 1 Mg at 2.33 Å, where O had 3 Ga at 1.90 to 2.01 Å and 1 Mg at 2.06 Å, and lies 0.3 Å off the site.", "In HSE06 some of the charge is in a band at a charge of 0, so that state is left out.", "At a charge of −1 the extra electrons spread widely from each of the search's usual starting structures that settled in PBEsol, whose conduction band lies too low. So four distorted starting structures were relaxed again at a k-point where that band lies 0.75 eV higher. None gave a settled structure with those electrons localised in the gap. A DX centre isn't ruled out.", "These further numbers aren't settled. A state at a charge of 0 isn't counted, since some of the charge is in a band. If it is counted, then by HSE06's own states, at +1 and 0, (+1/0) lies 0.87 eV inside the conduction band. The energy of so spread an electron depends on the cell. At its one k-point, the perfect crystal's lowest empty level lies 1.13 eV above the conduction-band bottom, and the electron gains up to 0.15 eV by exchange with itself.", "A shallow level's depth isn't the hybrid's own, since the model takes its mass and permittivity from the study in r²SCAN. HSE06 often makes so wide a gap too narrow, by a few tenths of an eV or, in the widest, by over 2 eV, so levels may lie further from one edge or both than is given, and one just inside the true gap may be missed.", "The remaining notes are on the crystal's structure and ground state.", "The crystal lies 6 meV per atom above another structure of this formula, one from OQMD in space group P4_122."], "on_the_method": {"known_error": "Twenty donors' levels were 0.13 eV from measured ones on average, but the eight deeper than 0.1 eV were 0.3 off and the worst 1.2."}}, "run_times": {"this_property": ["Our DFT code, r²SCAN single point (14 atoms, 4×4×4 k-mesh): 5 s on 4 vCPUs (Intel Xeon 6975P-C).", "Our DFT code, HSE06 single point with band energies (14 atoms, 48 k-points, bands at 1 k-point): 23 s on 16 vCPUs (AMD EPYC).", "Our DFT code, r²SCAN single point with band energies (14 atoms, 5×5×5 k-mesh, bands at 4 k-points): 8 s on 4 vCPUs (AMD EPYC).", "Our DFT code, r²SCAN DFPT Γ-point phonons, permittivity and Born charges with their ground state (14 atoms, 4×4×4 k-mesh, further k-points of its own for the field's response): 25 s on 16 vCPUs (AMD EPYC).", "pydefect, finite-size charge corrections, 16 runs: 2 to 3 s each on 4 vCPUs (AMD EPYC), summing to 34 s.", "Its runs, timed or not, include those on the perfect crystal, and the semilocal search for the defect's structures."]}}